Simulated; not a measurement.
{"reaction": "[Ti(OH)₄(H₂O)₂] + C₆H₆O₃ ⇌ [Ti(C₆H₅O₃)(OH)₃(H₂O)] + 2 H₂O", "what": "Exchange of hydroxide, oxide or water for C₆H₆O₃, to give Ti(IV) with 1 × maltolate, at a net charge of 0", "ligand": {"name": "maltolate", "as_a_neutral_molecule": "C₆H₆O₃", "SMILES_without_its_movable_protons,_and_with_its_donors_numbered": "Cc1occc(=[O:1])c1[O-:2]"}, "about": "An equilibrium in water at 25 °C and infinite dilution, of the sort that decides what wet etches, cleans and polishes dissolve and keep in solution. A complex here has one central atom, and is given in its lowest form found, with whatever number of bound waters that has. Ions and ligands are crossed to fill series, so many of these species would really precipitate, polymerise or react further, or form too slowly to be seen, and none of that is considered.", "series": ["Exchange of hydroxide, oxide or water for C₆H₆O₃, to give M(IV) with 1 × maltolate, at a net charge of 0", "Exchange of hydroxide, oxide or water for L, with a charge of 0, to give Ti(IV) with 1 × L, at a net charge of 0", "Exchange of hydroxide, oxide or water for C₆H₆O₃, to give Ti(IV) with n × maltolate, at a net charge of 0", "Exchange of hydroxide, oxide or water for C₆H₆O₃, to give Ti(IV) with 1 × maltolate, at a net charge of q"], "method": {"solvent": "There are two models of the water, both inside a continuum. The fuller one gives each solute 12 explicit outer waters, beyond any that are bound to its centre. The other has no outer waters. The continuum has no hydrogen bonds, and hydrates small or highly charged ions too weakly, so without outer waters a reaction that neutralises charge is often too favourable by many powers of ten.", "structures": "The learned potential OrbMol-v2, with a cheap continuum and corrections from DFT, searched the number of bound waters, the donors, the protons' places, the shape and the conformation. The lowest forms were then relaxed in B3LYP-D4 by PySCF, in C-PCM water with SMD's radii, with def2-SVP on H to F, def2-TZVP on heavier atoms (less the main groups' f functions), and diffuse functions on N, chalcogens and halogens. They were ranked by their free energy in ωB97M-V, the main method, less 8 kJ/mol for each bound water, which is our estimate of its gain from outer waters. The lowest was given outer waters, as were any close second and any likely form with one or two more bound waters, which may last only among outer ones. The lowest of those was then taken, by that method and the potential's vibrations, or by DFT's own where those were in doubt. It's used in every method. The model with no outer waters uses the form from which that cluster was begun, which needn't be its own lowest. Except under its clusters, a species is described below as it is with no outer waters.", "outer_waters": "The learned potential searched about 250 arrangements of the outer waters on that form, and B3LYP-D4 relaxed the whole of the likeliest cluster in which the solute keeps its protons and ligands. Its vibrations are from one-sided differences of DFT's forces, less the potential's estimate of their anharmonic error. A solute X has the chemical potential of X(H₂O)₁₂, less that of (H₂O)₁₂ at a twelfth of the liquid's concentration. One minimum so stands for the liquid's many arrangements. Bound waters may come off as it relaxes, which leaves more than 12 outer ones, and those further ones are subtracted at water's own chemical potential. The solute's conformation isn't searched again among the waters, so it may keep an inner hydrogen bond that they would really open. A free ligand, or an ion with only water's ligands, usually has the mean of two or three independent searches. Any CCSD(T) value with outer waters is ωB97M-V's, plus what CCSD(T) changes in the reaction without them, in which each proton is for this counted as H₃O⁺ less H₂O. There is none if a species has another form among the waters.", "free_energies": "All methods share the terms for nuclear motion: a rigid rotor with B3LYP-D4's unscaled harmonic vibrations, from differences of its forces, with Grimme's free-rotor entropy for modes under about 100 cm⁻¹. Small imaginary wavenumbers, which waters' nearly free turns often give, count as real. The terms include the spin's multiplicity and the symmetry number, which for a complex and its clusters is that of its donors on the nearest ideal polyhedron, halved if it's chiral and its ligand isn't. A linear complex has the whole molecule's, if that is larger. Other forms, conformers and orbital degeneracy aren't counted. Solutes are at 1 mol/L, and water is the pure liquid.", "stand_ins": "So it searched again, with a closed-shell element standing in for the centre, for the outer waters of [Ti(OH)₄(H₂O)₂], and for the outer waters of [Ti(C₆H₅O₃)(OH)₃(H₂O)]. DFT relaxed both results with the real element, and the second was taken if it was clearly lower or a new form.", "energies": "Final energies are single points by PySCF, in the def2-TZVPD basis with density fitting, in SMD's continuum of water at 25 °C, with SMD18's radii for Br and I and at least 2 Å for each metal. Elements past Kr have def2's scalar-relativistic core potentials, and there is no other relativity, no spin–orbit coupling and no counterpoise correction. The second continuum is C-PCM, with 1.2 times the van der Waals radii (1.32 Å for H, and at least 2.4 Å for metals) and no surface tensions. The values in a vacuum are on the same structures. There most ions with two or more negative charges don't bind their last electrons, which only the basis holds in. CCSD(T) is a composite estimate of its basis limit in a vacuum, with ωB97M-V's solvation energy added: Hartree–Fock in quadruple zeta, MP2's correlation extrapolated from triple and quadruple zeta (both by PySCF), and Psi4's DLPNO-CCSD(T) less its local MP2 in triple zeta, with its normal cut-offs, but for a tight one on pairs and looser ones on triples. The bases are jun-cc-pV(n+d)Z for H, B to F and Al to Cl, cc-pwCVnZ for the d block, and aug-cc-pwCVnZ less its highest diffuse shell for the heavier p block, with core potentials from Cu on. The d block's outer cores and the heavier p block's d shells are correlated, and other cores are frozen. On 14 small reactions of ours, the local approximation was 0.014 eV (0.6% of their mean size) from canonical CCSD(T) on average, and at most 0.04 eV (3%), and bound every complex a little too weakly. The local approximation can err more for a metal's oxo ions than for other species. On seven such reactions it was within 0.04 eV of canonical CCSD(T) for four, and off by 1.0, 2.2 and 2.3 powers of ten for the rest, the last being for HMnO₄'s pKa with no outer waters, which it puts at −2.0 against the canonical −4.3 (about 50% off).", "water": "With outer waters, a water molecule's chemical potential is the step from (H₂O)₁₂ to (H₂O)₁₃, by the means of about 16 searches of each. Without them, it's that of one molecule in the continuum, at 55.34 mol/L.", "properties": "Charges, spins and Wiberg's bond orders are of ωB97M-V's orbitals in SMD, in intrinsic atomic orbitals that are built on the free atoms' Hartree–Fock orbitals. The frontier levels are that calculation's too, where the lowest empty one is often a diffuse state, and the dipole is about the centre of mass.", "tests": "Of 464 species that were searched again with twice the starts, 13 came out over 14 kJ/mol lower with outer waters, which is 2.5 powers of ten in a constant, and 13 as much higher. The largest fall was 25 kJ/mol. Of 925 searches of outer waters on ions that had several, 1 ended over 25 kJ/mol above their middle one, or the lower of two. Such a stray is left out, but wouldn't be noticed in a complex with a ligand, which nearly always has only one. In 189 reactions with no outer waters, ωB97M-V/def2-QZVPPD was 2.9 kJ/mol from the main method on average (4.2% of their free energies' mean size). In 189 reactions with no outer waters, ωB97M-V by Psi4 was 0.9 kJ/mol from the main method on average (1.3% of their free energies' mean size).", "runs": "The runs below include those on rival forms, whose warnings needn't apply to the forms that are used."}, "results": [{"model": "with 12 outer waters", "equation": "[Ti(OH)₄(H₂O)₂] + C₆H₆O₃ ⇌ [Ti(C₆H₅O₃)(OH)₃(H₂O)] + 2 H₂O", "known_error": "We found too few measured constants of this sort to check it. As a rough guide, this is the check of our binding constants. Against 553 binding constants that were measured, or follow from measured constants, ωB97M-V's values with 12 outer waters were 2.5 powers of ten off on average (50% of their mean size), with a mean error of +1.8.", "scatter": "Independent searches of one solute's outer waters scatter by about 6 kJ/mol, which here is a standard deviation of about 1.4 in the value.", "log₁₀ K of exchange": {"ωB97M-V": 11.5, "PBE0-D3(BJ)": 12.6, "r²SCAN-D4": 12.6, "CCSD(T)": 12.5}, "agreement": "The 4 methods agree in sign, and span 1.1, or 10% of ωB97M-V's value. They share the structures and the model of the water, whose errors aren't in that spread."}, {"model": "with no outer waters", "equation": "[Ti(OH)₄(H₂O)₂] + C₆H₆O₃ ⇌ [Ti(C₆H₅O₃)(OH)₃(H₂O)] + 2 H₂O", "known_error": "We found too few measured constants of this sort to check it. As a rough guide, this is the check of our binding constants. Against 553 binding constants that were measured, or follow from measured constants, ωB97M-V's values with no outer waters were 9.3 powers of ten off on average (185% of their mean size), with a mean error of +9.3.", "log₁₀ K of exchange": {"ωB97M-V": 9.8, "PBE0-D3(BJ)": 10.5, "r²SCAN-D4": 10.5, "LC-ωPBE-D3(BJ)": 10.3, "CCSD(T)": 10.9}, "agreement": "The 5 methods agree in sign, and span 1.1, or 11% of ωB97M-V's value. They share the structures and the model of the water, whose errors aren't in that spread.", "in_another_continuum": {"ωB97M-V in C-PCM": 9.7}}], "free_energy's_parts_kJ_per_mol": {"ωB97M-V energy in a vacuum": -46.0, "ωB97M-V SMD solvation": -4.2, "B3LYP-D4 nuclear motion, with spin and symmetry": -5.8, "total with no outer waters": -56.1, "ωB97M-V change to the model with outer waters": -9.7, "total with 12 outer waters": -65.7}, "species": [{"species": "[Ti(OH)₄(H₂O)₂]", "spin": "singlet", "coordination_number": 6, "shape": "distorted octahedral", "opposite_each_other": ["H₂O and OH", "H₂O and OH", "OH and OH"], "bonds_to_the_centre": [{"donor": "OH", "B3LYP-D4_lengths_Å": [1.843, 1.851, 1.873, 1.9], "ωB97M-V_bond_orders": [0.96, 0.92, 0.86, 0.77]}, {"donor": "H₂O", "B3LYP-D4_lengths_Å": [2.32, 2.424], "ωB97M-V_bond_orders": [0.22, 0.17]}], "ωB97M-V_charges_e": {"Ti": 1.49, "OH, on average": -0.43, "H₂O, on average": 0.12}, "most_positive_proton": {"on": "O", "ωB97M-V_charge_e": 0.427, "B3LYP-D4_bond_length_Å": 0.97}, "ωB97M-V_levels_eV": {"highest filled": -10.737, "lowest empty": 0.595}, "ωB97M-V_dipole_D": 10.85, "ωB97M-V_SMD_solvation_energy_kJ_per_mol": -156.3, "CCSD_T1_diagnostic": 0.0224, "B3LYP-D4_zero_point_energy_kJ_per_mol": 260.5, "symmetry_number": 2, "searched": {"relaxations by the learned potential": 264, "constitutions ranked by DFT": 17, "forms that DFT began to relax": 7}, "other_forms": [{"form": "[Ti(OH)₄]", "spin": "singlet", "shape": "tetrahedral", "donors": {"OH": 4}, "free_energy_above_it_with_no_outer_waters_kJ_per_mol": {"ωB97M-V": -23.2, "PBE0-D3(BJ)": -31.7, "r²SCAN-D4": -17.3, "LC-ωPBE-D3(BJ)": -33.4}}, {"form": "[Ti(OH)₄(H₂O)]", "spin": "singlet", "shape": "trigonal bipyramidal", "donors": {"OH": 4, "H₂O": 1}, "free_energy_above_it_with_no_outer_waters_kJ_per_mol": {"ωB97M-V": -15.1, "PBE0-D3(BJ)": -18.9, "r²SCAN-D4": -11.7, "LC-ωPBE-D3(BJ)": -19.8}}], "forms_compared_with_outer_waters": {"about": "Each is from its own search, and as DFT left it. Their free energies are by ωB97M-V and the learned potential's vibrations, and are unsure by about 10 kJ/mol. ", "forms": [{"form": "[Ti(OH)₄(H₂O)₂]", "spin": "singlet", "shape": "octahedral", "donors": {"OH": 4, "H₂O": 2}, "free_energy_kJ_per_mol": 0}, {"form": "[Ti(OH)₄(H₂O)]", "spin": "singlet", "shape": "trigonal bipyramidal", "donors": {"OH": 4, "H₂O": 1}, "free_energy_kJ_per_mol": 0}, {"form": "[Ti(OH)₄]", "spin": "singlet", "shape": "tetrahedral", "donors": {"OH": 4}, "free_energy_kJ_per_mol": 4}]}, "its_clusters_with_outer_waters": [{"hydrogen_bonds_given_to_the_outer_waters": 8, "hydrogen_bonds_taken_from_them": 6, "ωB97M-V_charge_on_them_e": 0.03, "B3LYP-D4_bonds_to_the_centre_Å": {"OH": [1.845, 1.846, 1.859, 1.969], "H₂O": [2.232, 2.536]}, "ωB97M-V_chemical_potential_less_that_with_no_outer_waters_kJ_per_mol": 7.1}, {"hydrogen_bonds_given_to_the_outer_waters": 6, "hydrogen_bonds_taken_from_them": 6, "ωB97M-V_charge_on_them_e": 0.01, "B3LYP-D4_bonds_to_the_centre_Å": {"OH": [1.823, 1.834, 1.872, 1.958], "H₂O": [2.372, 2.415]}, "ωB97M-V_chemical_potential_less_that_with_no_outer_waters_kJ_per_mol": -1.8}]}, {"species": "C₆H₆O₃", "spin": "singlet", "the_ligands'_movable_protons_are_on": {"phenolic O": 1}, "most_positive_proton": {"on": "O", "ωB97M-V_charge_e": 0.414, "B3LYP-D4_bond_length_Å": 0.978}, "ωB97M-V_most_negative_donor's_charge_e": -0.65, "ωB97M-V_levels_eV": {"highest filled": -8.84, "lowest empty": 0.68}, "ωB97M-V_dipole_D": 6.13, "ωB97M-V_SMD_solvation_energy_kJ_per_mol": -30.5, "CCSD_T1_diagnostic": 0.0155, "B3LYP-D4_zero_point_energy_kJ_per_mol": 293.5, "symmetry_number": 1, "searched": {"relaxations by the learned potential": 132, "constitutions ranked by DFT": 2, "forms that DFT began to relax": 2}, "its_clusters_with_outer_waters": [{"hydrogen_bonds_given_to_the_outer_waters": 1, "hydrogen_bonds_taken_from_them": 3, "ωB97M-V_charge_on_them_e": -0.08, "ωB97M-V_chemical_potential_less_that_with_no_outer_waters_kJ_per_mol": 12.6}, {"hydrogen_bonds_given_to_the_outer_waters": 1, "hydrogen_bonds_taken_from_them": 4, "ωB97M-V_charge_on_them_e": -0.12, "ωB97M-V_chemical_potential_less_that_with_no_outer_waters_kJ_per_mol": 14.4}, {"hydrogen_bonds_given_to_the_outer_waters": 1, "hydrogen_bonds_taken_from_them": 3, "ωB97M-V_charge_on_them_e": -0.07, "ωB97M-V_chemical_potential_less_that_with_no_outer_waters_kJ_per_mol": 21.1}]}, {"species": "[Ti(C₆H₅O₃)(OH)₃(H₂O)]", "spin": "singlet", "coordination_number": 6, "shape": "distorted octahedral", "opposite_each_other": ["H₂O and OH", "OH and carbonyl O of C₆H₅O₃", "OH and phenolic O of C₆H₅O₃"], "bonds_to_the_centre": [{"donor": "phenolic O of C₆H₅O₃", "B3LYP-D4_lengths_Å": [1.988], "ωB97M-V_bond_orders": [0.57]}, {"donor": "carbonyl O of C₆H₅O₃", "B3LYP-D4_lengths_Å": [2.15], "ωB97M-V_bond_orders": [0.35]}, {"donor": "OH", "B3LYP-D4_lengths_Å": [1.851, 1.857, 1.858], "ωB97M-V_bond_orders": [0.94, 0.91, 0.91]}, {"donor": "H₂O", "B3LYP-D4_lengths_Å": [2.297], "ωB97M-V_bond_orders": [0.21]}], "ωB97M-V_charges_e": {"Ti": 1.47, "C₆H₅O₃": -0.38, "OH, on average": -0.41, "H₂O": 0.13}, "most_positive_proton": {"on": "O", "ωB97M-V_charge_e": 0.429, "B3LYP-D4_bond_length_Å": 0.97}, "ωB97M-V_levels_eV": {"highest filled": -8.64, "lowest empty": 0.288}, "ωB97M-V_dipole_D": 13.53, "ωB97M-V_SMD_solvation_energy_kJ_per_mol": -129.4, "CCSD_T1_diagnostic": 0.0213, "B3LYP-D4_zero_point_energy_kJ_per_mol": 432.7, "symmetry_number": 0.5, "searched": {"relaxations by the learned potential": 352, "constitutions ranked by DFT": 51, "forms that DFT began to relax": 12}, "other_forms": [{"form": "[Ti(C₆H₅O₃)(OH)₃]", "spin": "singlet", "shape": "trigonal bipyramidal", "donors": {"carbonyl O of C₆H₅O₃": 1, "phenolic O of C₆H₅O₃": 1, "OH": 3}, "free_energy_above_it_with_no_outer_waters_kJ_per_mol": {"ωB97M-V": -0.6, "PBE0-D3(BJ)": -5.4, "r²SCAN-D4": 1.0, "LC-ωPBE-D3(BJ)": -5.7}}], "B3LYP-D4_harmonic_wavenumbers_cm⁻¹": "43 68 86 104 129 133 157 162 178 186 207 207 219 230 247 261 271 276 302 357 367 400 483 513 529 533 537 546 552 556 575 618 640 647 652 744 766 842 865 940 966 1033 1068 1104 1217 1279 1302 1370 1402 1416 1419 1500 1545 1573 1604 1653 3033 3105 3166 3229 3251 3754 3786 3801 3809 3833", "B3LYP-D4_atoms_Å": "Ti 0.000 0.000 0.000; C -4.612 -1.528 -1.271; C -3.482 -2.268 -0.656; O -3.751 -3.571 -0.388; C -2.857 -4.391 0.166; C -1.601 -3.981 0.505; C -1.249 -2.628 0.252; O -0.120 -2.087 0.506; C -2.239 -1.766 -0.344; O -1.841 -0.519 -0.543; H -4.320 -0.489 -1.469; H -5.487 -1.533 -0.599; H -4.914 -2.004 -2.218; H -3.248 -5.399 0.307; H -0.895 -4.678 0.956; O 1.815 -0.239 0.307; O -0.030 1.625 -0.901; O -0.469 0.622 1.679; O 0.452 -0.929 -2.051; H 2.202 -1.112 0.468; H 0.032 1.669 -1.867; H -1.407 0.785 1.868; H 1.279 -0.623 -2.456; H -0.234 -0.783 -2.722", "forms_compared_with_outer_waters": {"about": "Each is from its own search, and as DFT left it. Their free energies are by ωB97M-V and the learned potential's vibrations, and are unsure by about 10 kJ/mol. ", "forms": [{"form": "[Ti(C₆H₅O₃)(OH)₃(H₂O)]", "spin": "singlet", "shape": "octahedral", "donors": {"carbonyl O of C₆H₅O₃": 1, "phenolic O of C₆H₅O₃": 1, "OH": 3, "H₂O": 1}, "free_energy_kJ_per_mol": 0}, {"form": "[Ti(C₆H₅O₃)(OH)₃]", "spin": "singlet", "shape": "trigonal bipyramidal", "donors": {"carbonyl O of C₆H₅O₃": 1, "phenolic O of C₆H₅O₃": 1, "OH": 3}, "free_energy_kJ_per_mol": 9}]}, "its_clusters_with_outer_waters": [{"hydrogen_bonds_given_to_the_outer_waters": 4, "hydrogen_bonds_taken_from_them": 5, "ωB97M-V_charge_on_them_e": -0.04, "B3LYP-D4_bonds_to_the_centre_Å": {"phenolic O of C₆H₅O₃": [2.038], "carbonyl O of C₆H₅O₃": [2.136], "OH": [1.826, 1.832, 1.886], "H₂O": [2.266]}, "ωB97M-V_chemical_potential_less_that_with_no_outer_waters_kJ_per_mol": -9.0}], "the_first_cluster's_B3LYP-D4_atoms_Å": "Ti 0.000 0.000 0.000; C -4.384 -1.189 -2.209; C -3.415 -2.031 -1.464; O -3.786 -3.326 -1.322; C -3.033 -4.226 -0.691; C -1.828 -3.906 -0.133; C -1.382 -2.564 -0.239; O -0.277 -2.105 0.233; C -2.209 -1.619 -0.938; O -1.720 -0.394 -1.020; H -4.181 -0.127 -2.023; H -5.413 -1.427 -1.901; H -4.303 -1.372 -3.294; H -3.490 -5.215 -0.674; H -1.238 -4.665 0.380; O 1.677 -0.197 0.711; O 0.064 1.713 -0.786; O -0.877 0.507 1.519; O 0.918 -0.728 -1.940; H 2.333 -0.940 0.798; H 0.218 1.784 -1.750; H -1.778 0.914 1.451; H 1.634 -0.151 -2.311; H 0.266 -0.822 -2.652; O 2.809 1.009 -2.825; H 3.171 1.266 -1.935; H 3.566 0.720 -3.355; O 3.505 1.596 -0.273; H 2.833 0.990 0.130; H 3.105 2.487 -0.174; O 1.718 3.754 -0.136; H 1.077 3.002 -0.239; H 1.541 4.128 0.740; O 0.505 2.366 -3.563; H 0.448 3.274 -3.186; H 1.419 2.041 -3.410; O -3.571 2.667 -2.998; H -2.941 1.958 -3.295; H -3.540 3.341 -3.694; O -2.110 3.385 -0.753; H -1.349 2.752 -0.755; H -2.637 3.156 -1.556; O -3.291 1.784 1.167; H -2.957 2.444 0.508; H -3.573 2.310 1.930; O 5.390 -0.476 -0.582; H 4.865 0.350 -0.532; H 5.460 -0.667 -1.530; O -1.744 0.726 -3.547; H -0.925 1.269 -3.578; H -1.745 0.326 -2.647; O 1.859 -3.825 -0.371; H 1.105 -3.238 -0.141; H 1.884 -3.819 -1.340; O 3.603 -2.078 0.868; H 3.149 -2.765 0.329; H 4.257 -1.638 0.279; O 0.091 4.801 -2.210; H -0.752 4.519 -1.802; H 0.746 4.623 -1.500"}], "run_times": ["a search by a learned potential (OrbMol-v2, with a cheap continuum), with single points by B3LYP-D4 in C-PCM water in PySCF, 4 runs (3 to 27 atoms): 18 to 754 s each on 8 vCPUs (AMD EPYC).", "relaxation of the likeliest forms by B3LYP-D4 in C-PCM water, in PySCF, 4 runs (15 to 24 atoms): 50 to 825 s each on 8 vCPUs (AMD EPYC, Intel Xeon).", "a search by a learned potential (OrbMol-v2, with a cheap continuum), with single points and forces by B3LYP-D4 in C-PCM water in PySCF, 2 runs (18 to 30 atoms): 146 to 1,447 s each on 8 vCPUs (AMD EPYC, Intel Xeon).", "relaxation of the likeliest forms by B3LYP-D4 in C-PCM water, in PySCF, 2 runs (3 to 15 atoms): 17 to 198 s each on 4 vCPUs (AMD EPYC, Intel Xeon).", "vibrations by B3LYP-D4 in C-PCM water, in PySCF, 3 runs (3 to 12 atoms): 5 to 366 s each on 4 vCPUs (AMD EPYC).", "def2-TZVPD single points in PySCF, in four functionals in SMD water, and in ωB97M-V also in C-PCM and a vacuum, 11 runs (3 to 21 atoms): 11 to 1,267 s each on 4 vCPUs (AMD EPYC, Intel Xeon).", "vibrations by B3LYP-D4 in C-PCM water, in PySCF, 4 runs (15 to 24 atoms): 159 to 780 s each on 16 vCPUs (AMD EPYC).", "a search for forms with more bound waters by a learned potential (OrbMol-v2, with a cheap continuum), with single points by B3LYP-D4 in C-PCM water in PySCF, 2 runs (18 to 27 atoms): 66 to 100 s each on 8 vCPUs (AMD EPYC, Intel Xeon).", "a search of outer waters by a learned potential (OrbMol-v2, with a cheap continuum), 13 runs (45 to 60 atoms): 400 to 1,305 s each on 32 vCPUs (AMD EPYC, Intel Xeon).", "relaxation with outer waters by B3LYP-D4 in C-PCM water, in PySCF, 21 runs (45 to 57 atoms): 397 to 1,860 s each on 16 vCPUs (AMD EPYC, Intel Xeon).", "a search of outer waters by a learned potential (OrbMol-v2, with a cheap continuum), with a closed-shell stand-in for the centre, 10 runs (45 to 60 atoms): 612 to 1,769 s each on 32 vCPUs (AMD EPYC, Intel Xeon).", "def2-TZVPD single points in PySCF, in three functionals in SMD water, 11 runs (45 to 51 atoms): 791 to 1,669 s each on 16 vCPUs (AMD EPYC, Intel Xeon).", "vibrations with outer waters by B3LYP-D4 in C-PCM water, in PySCF, 13 runs (51 to 60 atoms): 1,224 to 3,168 s each on 32 vCPUs (AMD EPYC, Intel Xeon).", "def2-TZVPD single points in PySCF, in four functionals in SMD water, and in ωB97M-V also in C-PCM and a vacuum, 2 runs (24 atoms): 678 to 746 s each on 8 vCPUs (AMD EPYC).", "relaxation with outer waters by B3LYP-D4 in C-PCM water, in PySCF, 2 runs (60 atoms): 844 to 2,060 s each on 32 vCPUs (AMD EPYC).", "def2-TZVPD single points in PySCF, in three functionals in SMD water, 2 runs (57 to 60 atoms): 1,322 to 1,450 s each on 32 vCPUs (AMD EPYC)."]}